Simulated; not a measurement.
{"formula": "Ba6Zn2Ga", "space_group": "Immm", "property": "electric field gradients and quadrupole couplings", "method": {"name": "r²SCAN", "program": "dft", "known_error": "These runs use the DFT code's usual PAW data, as the ground state did."}, "notes": ["The gradients are for atoms at rest. Vzz is the tensor's principal value of largest size. A coupling is the size of eQVzz/h, for the isotope's tabulated quadrupole moment Q (Stone, IAEA, INDC(NDS)-0833, 2021). A site's number counts its element's sites in the structure's order.", "The gradients are those of the magnetic state, whose order, uneven filling of the orbitals or slight distortion can give a site a gradient or an asymmetry that the structure's symmetry forbids. Where it makes a site's atoms differ, the largest is given. An NQR line leaves out the hyperfine field of that order, which would split it.", "The remaining notes are on the crystal's structure and ground state.", "r²SCAN can give a metal moments that are too large, or that the real one lacks, and can choose the wrong order."], "caution": "Some of these results are doubtful; see the notes after them.", "values": {"sites": {"Ba1": {"Vzz_1e21_V_per_m2": 8.0, "asymmetry": 0.74, "isotope": "137Ba", "quadrupole_coupling_size_MHz": 45.6, "highest_NQR_line_MHz": 24.8}, "Ba2": {"Vzz_1e21_V_per_m2": -7.94, "asymmetry": 0.69, "isotope": "137Ba", "quadrupole_coupling_size_MHz": 45.3, "highest_NQR_line_MHz": 24.4}, "Ba3": {"Vzz_1e21_V_per_m2": 3.03, "asymmetry": 0.2, "isotope": "137Ba", "quadrupole_coupling_size_MHz": 17.3, "highest_NQR_line_MHz": 8.71}, "Zn1": {"Vzz_1e21_V_per_m2": -0.87, "asymmetry": 0.83, "isotope": "67Zn", "quadrupole_coupling_size_MHz": 2.56, "highest_NQR_line_MHz": 0.697}, "Zn2": {"Vzz_1e21_V_per_m2": -0.9, "asymmetry": 0.84, "isotope": "67Zn", "quadrupole_coupling_size_MHz": 2.64, "highest_NQR_line_MHz": 0.718}, "Ga1": {"Vzz_1e21_V_per_m2": -1.18, "asymmetry": 0.52, "Vzz_axis": "along a", "isotope": "69Ga", "quadrupole_coupling_size_MHz": 4.87, "highest_NQR_line_MHz": 2.54}, "Ga2": {"Vzz_1e21_V_per_m2": 2.89, "asymmetry": 0.4, "Vzz_axis": "along c (towards a neighbouring Zn)", "isotope": "69Ga", "quadrupole_coupling_size_MHz": 11.9, "highest_NQR_line_MHz": 6.13}}}, "structure": {"cell": {"a": 11.222, "b": 11.733, "c": 11.882}, "sites": [["Ba", "8l", 0, 0.2543, 0.3241], ["Ba", "8m", 0.261, 0, 0.3319], ["Ba", "8n", 0.1875, 0.1636, 0], ["Zn", "4g", 0, 0.3954, 0], ["Zn", "4i", 0, 0, 0.1713], ["Ga", "2b", 0, 0.5, 0.5], ["Ga", "2c", 0.5, 0.5, 0]], "relaxed_in": "r²SCAN", "starting_structure": "a calculated one from the Alexandria database"}, "ground_state": {"method": "r²SCAN", "program": "dft", "energy_above_hull_meV_per_atom": 50, "magnetic_order": "ferromagnetic"}, "notes_on_the_results": {"notes": ["By Löwdin's projections in the DFT code, Ga1's p orbital along the axis of Vzz holds 0.83 electrons, and the two across it 0.76 each on average; Ga2's p orbital along the axis of Vzz holds 0.76 electrons, and the two across it 0.79 each on average. These counts move charge from anions to cations, so they compare only between sites with like neighbours, and to about 0.03 electron. In our tests an imbalance of under 0.2 electron followed the gradient poorly.", "At Ba1, Ba2, Ba3, Zn1 and Zn2, a coarser mesh of k-points may change the gradient by up to a quarter, or by 0.04 × 10²¹ V/m² where it is small.", "Where the asymmetry is near 1, Vzz's sign and axis say little.", "The remaining notes are on the crystal's structure and ground state.", "The crystal lies 50 meV per atom above another structure of this formula, one from Alexandria in space group Fmmm."]}, "run_times": {"this_property": ["r²SCAN single point with electric field gradients (18 atoms, 256 k-points, spin-polarised): 6.9 min on 16 vCPUs (Intel Xeon).", "r²SCAN single point with electric field gradients on a coarser k-mesh as a check (18 atoms, 108 k-points, spin-polarised): 66 s on 16 vCPUs (Intel Xeon).", "r²SCAN single point, 2 runs (18 atoms, 108 k-points, spin-polarised): 5.6 to 14 min each on 16 vCPUs (Intel Xeon).", "Together these used 7.3 vCPU-hours."]}}